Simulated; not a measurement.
{"formula": "Cs2CoS2", "space_group": "Ibam", "property": "band gap", "method": {"name": "HSE06, without phonons or spin–orbit coupling", "program": "dft", "known_error": "In our tests on 44 magnetic insulators of 3d metals, HSE06 missed the measured gap, mostly an edge of absorption, by 0.7 eV on average, and was usually too wide."}, "notes": ["Whether the gap is direct is judged in the zone of the magnetic cell, which is twice as large as the crystal's primitive cell and folds its bands.", "HSE06 can open a false gap in a magnetic chalcogenide, pnictide or intermetallic compound of V, Cr, Fe, Co or Ni that is really a metal, or make a real gap far too wide: in one of our tests three times the measured one.", "Excitations within a partly filled d shell can absorb light far below this gap.", "The remaining notes are on the crystal's structure and ground state.", "r²SCAN+rVV10 can choose the wrong magnetic order, or give one to a crystal that really has none."], "structure": {"cell": {"a": 7.165, "b": 13.72, "c": 6.248}, "sites": [["Cs", "8j", 0.163, 0.3493, 0], ["Co", "4a", 0, 0, 0.25], ["S", "8j", 0.1666, 0.0908, 0]], "relaxed_in": "r²SCAN+rVV10", "starting_structure": "a calculated one from the Materials Project"}, "values": {"band_gap_eV": 3.44, "gap_type": "indirect", "least_direct_gap_eV": 3.5}, "ground_state": {"method": "r²SCAN+rVV10", "program": "dft", "energy_above_hull_meV_per_atom": 0, "band_gap_eV": 1.48, "magnetic_order": "antiferromagnetic"}, "run_times": {"this_property": ["HSE06 single point with band energies (20 atoms, 18 k-points, bands at 8 k-points, spin-polarised): 69 s on 32 vCPUs (AMD EPYC)."]}}